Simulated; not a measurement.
{"formula": "CaInF5", "space_group": "C2/c", "property": "band gap", "method": {"name": "HSE06, without phonons or spin–orbit coupling, but for the values that name the coupling", "program": "dft"}, "notes": ["Coordinates of k are in the reciprocal axes of the conventional cell."], "structure": {"cell": {"a": 9.325, "b": 6.735, "c": 7.945, "beta": 115.2}, "sites": [["Ca", "4e", 0, 0.4613, 0.25], ["In", "4a", 0, 0, 0], ["F", "4e", 0, 0.1044, 0.25], ["F", "8f", 0.0122, 0.3052, 0.9661], ["F", "8f", 0.2397, 0.025, 0.6255]], "relaxed_in": "r²SCAN", "starting_structure": "a calculated one, made by putting other elements into a structure from the Materials Project or the Crystallography Open Database and relaxing it with the learned potential PET-OMat"}, "values": {"band_gap_eV": 7.37, "gap_type": "indirect, but nearly direct", "valence_top_at": "zone-boundary point k = (0.5, 0.5, 0)", "conduction_bottom_at": "Γ", "least_direct_gap_eV": 7.39, "least_direct_gap_at": "Γ", "band_gap_with_spin_orbit_eV": 7.37}, "ground_state": {"method": "r²SCAN", "program": "dft", "energy_above_hull_meV_per_atom": 32, "band_gap_eV": 5.95, "magnetic_order": "none"}, "notes_on_the_results": {"notes": ["Spin–orbit coupling doesn't change the gap in r²SCAN on this structure, and so is taken not to change HSE06's."], "on_the_method": {"known_error": "In our tests on 19 halides to which it gave over 6 eV, HSE06 was 2 eV narrower than the measured gap on average."}}, "run_times": {"this_property": ["HSE06 single point with band energies (14 atoms, 30 k-points, bands at 5 k-points): 18 s on 16 vCPUs (Intel Xeon).", "r²SCAN+SOC single point with band energies (14 atoms, 48 k-points, with a search for the band edges over many further k-points): 12 s on 16 vCPUs (AMD EPYC).", "Together these used 8.0 vCPU-minutes.", "Of these, the runs added for a study of the band edges with spin–orbit coupling (methods run: r²SCAN+SOC) used 3.2 vCPU-minutes.", "A calculation may also rest on runs that weren't added for it."]}}